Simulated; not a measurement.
{"formula": "LaNiIr", "space_group": "Imma", "property": "Mössbauer parameters", "of": {"nucleus": "193Ir"}, "method": {"name": "r²SCAN", "program": "dft", "known_error": "These runs use's own PAW data, which differ from the ground state's."}, "notes": ["Spin–orbit coupling is left out, which can move the gradients at and beside Ir. In our tests it moved some heavy elements' by next to nothing, and Bi's in Bi₂Se₃ by over half."], "values": {"sites": {"Ir": {"isomer_shift_mm_per_s": 1.32, "quadrupole_splitting_mm_per_s": -4.62, "Vzz_1e21_V_per_m2": -29.5, "asymmetry": 0.29, "Vzz_axis": "at 38° to its shortest bond (to Ni)"}}}, "structure": {"cell": {"a": 5.185, "b": 5.49, "c": 7.42}, "sites": [["La", "4e", 0, 0.25, 0.6217], ["Ni", "4c", 0.25, 0.25, 0.25], ["Ir", "4a", 0, 0, 0]], "relaxed_in": "r²SCAN", "starting_structure": "a calculated one from the Alexandria database"}, "ground_state": {"method": "r²SCAN", "program": "dft", "energy_above_hull_meV_per_atom": 5, "magnetic_order": "none"}, "notes_on_the_results": {"notes": ["The parameters are for atoms at rest. Velocities are for the γ ray of 73 keV. The splitting has the sign of eQVzz, for the ground level's tabulated quadrupole moment Q of +751 mb (Stone, IAEA, INDC(NDS)-0833, 2021).", "By Löwdin's projections in the DFT code, Ir's d orbitals hold 8.06 electrons, and dxy + dx²−y² − (dxz + dyz)/2 − dz² is +0.20, with z along the axis of Vzz. These counts move charge from anions to cations, so they compare only between sites with like neighbours, and to about 0.03 electron. A positive imbalance makes Vzz more positive, but uneven p orbitals, which aren't counted, often outweigh it.", "The isomer shift is against Ir metal, from the density at the nucleus by a straight line that is fitted to the measured shifts of 7 sites. So few sites make the known error itself unsure, and five of them are complex ions, which we calculated in salts of our own choice."]}, "run_times": {"this_property": ["r²SCAN single point with electric field gradients (6 atoms, 3,888 k-points): 4.7 min on 4 vCPUs (Intel Xeon).", "r²SCAN single point with electric field gradients on a coarser k-mesh as a check (6 atoms, 12×12×12 k-mesh): 32 s on 4 vCPUs (Intel Xeon).", "r²SCAN single point (6 atoms, 800 k-points): 31 s on 4 vCPUs (AMD EPYC).", "Together these used 23 vCPU-minutes."]}}